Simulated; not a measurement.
{"material": "amorphous SiO₂/largely crystalline HfO₂ with an oxide layer of 50% La and 50% Li", "family": "dipole layers between amorphous silica and largely crystalline hafnia", "design": {"dopant": "La", "codopant": "Li", "share": 50}, "added_cations_1e14_per_cm2": {"La": 3.63, "Li": 3.63}, "method": "Learned potentials made this structure. NEP89 quenched the two films, and PET-MAD relaxed them, and then, with every mass set to 25 u, melted the middle of the stack at 5000 K, held it at 3200 K for 4.5 ps, cooled it to 1400 K in 9 ps and then to 100 K, and relaxed it. r²SCAN at 500 eV (PAW, Γ point, dipole correction) then relaxed it for up to 12 steps, towards 0.12 eV/Å. Atoms tagged 0 stayed where the potentials put them, and those tagged 2 moved as one body. The undoped stacks' and crystalline oxides' values were calculated beforehand in the DFT code, with the same PAW files. A threshold shift is the vacuum step of a blank, which is the same stack with a layer of HfO₂, less this stack's.", "check_against_measurements": "This method missed its check: for six elements, differences between mean shifts were 0.32 V off, where 0.25 was allowed and predicting no change gives 0.44. That supports a large change's direction, and not its size. The other quantities are unchecked. No measured shift was compared for Li.", "limits": "There is no silicon channel, gate metal or fixed charge, and the layer was put at the interface by hand. The potentials have no explicit long-range electrostatics. PET-MAD's energies favour large dipoles more than r²SCAN's do, so it probably exaggerates differences between layers. The slab's free faces can set its gap. The melt's height is fixed by an assumed volume for each oxide, which the added thickness mostly repeats.", "note": "This is one small glass. Its step scatters from glass to glass by 0.6 to 1.2 V, depending on the layer, so only the mean of many is a prediction. A state's shares are as the DFT code divides it among the atoms, and another division would give other shares.", "zero_of_the_shifts": "The blank only adds HfO₂ to HfO₂, which should shift nothing, yet its vacuum step lies 0.26 ± 0.05 V from that of the stack with no layer, for an unknown cause. So the zero of these shifts is unsure by about that much, and those from the blank were mostly more negative than the measured ones.", "threshold_shift_of_all_cells_V": {"mean": -0.989, "standard_error": 0.079, "cells": 128, "mean_from_the_stack_with_no_layer": -0.724}, "r2SCAN": {"vacuum_step_hafnia_less_silica_eV": -1.049, "slab_gap_eV": 4.462, "highest_filled_state_shares": {"O": 0.94, "Si": 0.0, "Hf": 0.04, "La": 0.01, "Li": 0.01}, "lowest_empty_state_shares": {"O": 0.39, "Si": 0.0, "Hf": 0.61, "La": 0.0, "Li": 0.0}, "threshold_shift_V": -0.289, "largest_force_left_eV_per_angstrom": 0.111, "dopants": {"La": {"effective_coordination_number": 4.97, "oxygen_bond_angstrom": 2.373, "share_of_its_oxygens_on_Si": 0.65, "share_of_its_oxygens_on_Hf": 0.47}, "Li": {"effective_coordination_number": 3.58, "oxygen_bond_angstrom": 1.977, "share_of_its_oxygens_on_Si": 0.25, "share_of_its_oxygens_on_Hf": 0.75}}, "Si_O_Si_bridges": 40, "oxygens_on_one_Si": 16, "O_O_bonds": 0}, "structure_from_the_learned_potentials": {"cell_angstrom": [10.5, 10.5, 29.0], "elements": "O Si O O O O Si O O O Si O O O Si O O Si O Si O Si O O O Si O Si Si O Si Si O O O O Si O O O O O Si O O O O O Si Si Si Si O O O O O O O O Si O O Si Si Si O O Si O Si O Hf O O O Hf Hf Hf O O O Hf Hf O O O Hf Hf O O Hf O O O O Hf O O Hf Hf Hf O O O O O O Hf O Hf O O O O O Hf O Hf Hf O Hf O Hf O O O O O O Hf O Hf O O O O O Hf Hf O O O O La La O O O Li Li O O Li O O Li O La La", "tags": "1010111101100101101110101000101111011100001000010010101001000001011011002222222111221221121211111221122211222111212121212121212122112212121112111111111111111111", "positions_angstrom": [[7.25, 7.125, 14.608], [9.276, 6.598, 9.016], [1.391, 10.45, 10.651], [2.996, 5.014, 5.299], [7.334, 2.844, 10.928], [9.474, 6.558, 12.765], [0.632, 4.908, 15.061], [8.915, 9.475, 15.597], [1.563, 6.036, 7.03], [8.59, 6.238, 10.404], [0.215, 0.823, 11.431], [9.256, 2.443, 7.584], [2.486, 1.594, 9.024], [6.659, 9.754, 13.816], [8.118, 1.306, 7.473], [9.247, 0.844, 10.701], [1.26, 5.386, 13.592], [5.619, 5.34, 8.57], [3.714, 1.199, 11.196], [2.845, 0.414, 10.061], [5.844, 4.232, 18.521], [3.418, 9.474, 7.553], [5.075, 3.411, 12.026], [8.483, 7.932, 8.498], [2.957, 2.686, 13.296], [4.455, 5.193, 6.002], [5.246, 6.572, 5.64], [1.819, 4.564, 6.367], [6.444, 9.357, 12.26], [4.248, 5.209, 7.66], [3.592, 2.719, 11.834], [1.141, 3.652, 10.44], [6.065, 5.438, 16.144], [7.161, 5.203, 12.23], [0.328, 7.123, 8.963], [7.399, 8.02, 11.926], [8.617, 0.407, 16.374], [1.264, 7.445, 12.035], [0.644, 3.569, 8.871], [4.739, 2.2, 7.716], [10.146, 8.079, 6.589], [4.772, 8.794, 6.978], [8.069, 6.554, 11.905], [6.522, 4.073, 8.051], [7.016, 1.912, 6.439], [3.622, 9.763, 9.156], [6.17, 6.789, 8.098], [6.841, 0.145, 11.304], [5.922, 2.996, 6.96], [5.887, 7.631, 6.725], [7.676, 1.272, 10.487], [8.675, 8.676, 7.072], [0.234, 0.326, 12.962], [8.685, 10.321, 7.121], [0.628, 2.41, 11.364], [0.257, 4.085, 6.264], [2.465, 3.141, 6.888], [4.837, 5.764, 13.855], [2.119, 8.528, 7.406], [7.323, 1.287, 8.887], [10.026, 3.853, 7.717], [3.101, 0.407, 6.82], [5.366, 3.873, 5.7], [6.347, 4.105, 11.3], [0.922, 7.451, 7.469], [5.79, 6.502, 14.928], [2.75, 3.704, 10.776], [9.201, 5.213, 8.117], [0.486, 6.071, 12.302], [5.63, 5.107, 10.172], [3.167, 1.871, 7.568], [7.318, 8.254, 6.235], [9.684, 2.422, 22.171], [8.329, 9.426, 23.632], [3.079, 5.922, 23.642], [8.329, 5.922, 23.633], [9.697, 5.921, 22.164], [7.028, 4.17, 23.271], [9.697, 9.424, 22.163], [3.95, 5.969, 19.793], [2.444, 7.934, 14.472], [7.022, 9.684, 19.565], [1.782, 7.672, 23.272], [7.034, 7.673, 23.263], [1.876, 2.238, 19.351], [8.271, 0.686, 21.681], [5.879, 2.424, 23.699], [5.41, 2.216, 17.811], [7.914, 7.896, 19.441], [3.021, 4.165, 21.69], [1.438, 7.342, 18.395], [1.774, 0.674, 23.279], [9.486, 5.814, 20.017], [4.218, 9.413, 20.142], [3.581, 3.194, 17.556], [0.498, 5.004, 11.087], [6.839, 8.904, 15.601], [0.627, 2.422, 23.701], [5.55, 4.17, 21.887], [5.393, 6.243, 17.964], [3.195, 3.983, 19.356], [4.445, 5.923, 22.169], [0.301, 4.17, 21.888], [5.889, 5.928, 23.691], [9.551, 9.416, 20.02], [9.346, 2.501, 20.103], [3.033, 7.675, 21.687], [5.549, 0.676, 21.887], [4.433, 2.424, 22.178], [1.351, 4.611, 18.775], [3.119, 0.72, 19.581], [1.776, 9.674, 19.368], [5.89, 9.421, 23.693], [6.875, 6.152, 19.587], [5.56, 7.674, 21.875], [4.35, 0.551, 18.031], [7.028, 0.675, 23.27], [5.725, 2.628, 15.928], [4.444, 9.424, 22.171], [0.249, 9.173, 18.17], [3.07, 2.425, 23.659], [2.971, 7.898, 19.629], [8.272, 4.164, 21.682], [7.775, 4.225, 19.515], [0.638, 5.926, 23.695], [9.463, 0.319, 17.822], [3.078, 9.426, 23.643], [4.383, 2.403, 20.05], [0.301, 0.677, 21.888], [3.02, 0.686, 21.692], [2.643, 7.468, 16.406], [6.685, 7.842, 17.641], [1.776, 4.17, 23.278], [8.321, 2.424, 23.65], [3.594, 5.762, 16.789], [0.312, 7.673, 21.878], [4.999, 7.854, 15.466], [8.284, 7.675, 21.677], [8.347, 0.696, 19.596], [10.415, 5.849, 18.206], [4.015, 7.984, 17.945], [0.637, 9.42, 23.694], [1.183, 9.139, 16.42], [7.202, 2.194, 18.832], [7.876, 3.726, 15.789], [3.898, 3.879, 15.208], [1.455, 3.595, 15.531], [9.594, 4.638, 14.811], [4.929, 8.89, 11.998], [5.414, 9.479, 18.497], [1.621, 2.966, 17.354], [8.867, 4.51, 17.842], [9.007, 1.742, 15.64], [0.458, 3.304, 19.811], [9.382, 7.672, 18.026], [0.826, 6.148, 16.15], [1.188, 2.315, 13.833], [7.03, 0.169, 16.724], [0.282, 8.83, 14.153], [3.545, 7.304, 12.573]]}, "structure_after_r2SCAN": {"cell_angstrom": [10.5, 10.5, 29.0], "elements": "O Si O O O O Si O O O Si O O O Si O O Si O Si O Si O O O Si O Si Si O Si Si O O O O Si O O O O O Si O O O O O Si Si Si Si O O O O O O O O Si O O Si Si Si O O Si O Si O Hf O O O Hf Hf Hf O O O Hf Hf O O O Hf Hf O O Hf O O O O Hf O O Hf Hf Hf O O O O O O Hf O Hf O O O O O Hf O Hf Hf O Hf O Hf O O O O O O Hf O Hf O O O O O Hf Hf O O O O La La O O O Li Li O O Li O O Li O La La", "tags": "1010111101100101101110101000101111011100001000010010101001000001011011002222222111221221121211111221122211222111212121212121212122112212121112111111111111111111", "positions_angstrom": [[7.106, 7.055, 14.455], [9.276, 6.598, 9.016], [1.362, 10.46, 10.617], [2.996, 5.014, 5.299], [7.307, 2.826, 10.937], [9.413, 6.58, 12.731], [0.503, 4.797, 14.869], [8.73, 9.377, 15.42], [1.563, 6.036, 7.03], [8.549, 6.238, 10.384], [0.189, 0.838, 11.393], [9.256, 2.443, 7.584], [2.486, 1.594, 9.024], [6.433, 9.713, 13.722], [8.118, 1.306, 7.473], [9.218, 0.821, 10.687], [1.214, 5.371, 13.472], [5.619, 5.34, 8.57], [3.721, 1.173, 11.163], [2.832, 0.402, 10.047], [5.656, 4.109, 18.319], [3.418, 9.474, 7.553], [5.038, 3.368, 12.01], [8.483, 7.932, 8.498], [2.861, 2.596, 13.21], [4.455, 5.193, 6.002], [5.246, 6.572, 5.64], [1.819, 4.564, 6.367], [6.328, 9.33, 12.155], [4.248, 5.209, 7.66], [3.558, 2.684, 11.788], [1.115, 3.658, 10.431], [5.891, 5.339, 15.943], [7.123, 5.178, 12.206], [0.328, 7.123, 8.963], [7.33, 8.018, 11.86], [8.457, 0.307, 16.201], [1.153, 7.453, 11.909], [0.644, 3.569, 8.871], [4.739, 2.2, 7.716], [10.146, 8.079, 6.589], [4.772, 8.794, 6.978], [8.001, 6.553, 11.883], [6.522, 4.073, 8.051], [7.016, 1.912, 6.439], [3.622, 9.763, 9.156], [6.17, 6.789, 8.098], [6.801, 0.132, 11.263], [5.922, 2.996, 6.96], [5.887, 7.631, 6.725], [7.65, 1.259, 10.484], [8.675, 8.676, 7.072], [0.219, 0.376, 12.932], [8.685, 10.321, 7.121], [0.584, 2.421, 11.332], [0.257, 4.085, 6.264], [2.465, 3.141, 6.888], [4.705, 5.7, 13.648], [2.119, 8.528, 7.406], [7.323, 1.287, 8.887], [10.026, 3.853, 7.717], [3.101, 0.407, 6.82], [5.366, 3.873, 5.7], [6.306, 4.08, 11.288], [0.922, 7.451, 7.469], [5.644, 6.422, 14.74], [2.725, 3.697, 10.75], [9.201, 5.213, 8.117], [0.407, 6.076, 12.222], [5.596, 5.083, 10.16], [3.167, 1.871, 7.568], [7.318, 8.254, 6.235], [9.474, 2.287, 21.958], [8.119, 9.291, 23.418], [2.868, 5.787, 23.428], [8.118, 5.787, 23.419], [9.486, 5.786, 21.951], [6.817, 4.035, 23.057], [9.486, 9.288, 21.949], [3.762, 5.839, 19.585], [2.295, 7.899, 14.339], [6.833, 9.556, 19.373], [1.572, 7.537, 23.058], [6.823, 7.538, 23.049], [1.689, 2.104, 19.107], [8.06, 0.551, 21.468], [5.669, 2.289, 23.486], [5.236, 2.075, 17.614], [7.722, 7.77, 19.247], [2.81, 4.03, 21.477], [1.225, 7.208, 18.23], [1.564, 0.539, 23.065], [9.295, 5.669, 19.806], [4.023, 9.283, 19.934], [3.425, 3.072, 17.35], [0.423, 5.01, 11.01], [6.645, 8.819, 15.484], [0.416, 2.287, 23.487], [5.339, 4.035, 21.673], [5.209, 6.115, 17.773], [3.006, 3.853, 19.146], [4.234, 5.788, 21.955], [0.09, 4.035, 21.675], [5.678, 5.792, 23.478], [9.352, 9.276, 19.817], [9.163, 2.367, 19.885], [2.823, 7.54, 21.473], [5.338, 0.541, 21.673], [4.222, 2.289, 21.964], [1.164, 4.484, 18.559], [2.922, 0.585, 19.367], [1.584, 9.539, 19.178], [5.68, 9.286, 23.479], [6.689, 6.024, 19.379], [5.349, 7.539, 21.661], [4.15, 0.418, 17.812], [6.817, 0.54, 23.056], [5.601, 2.52, 15.745], [4.234, 9.289, 21.957], [0.046, 9.029, 18.008], [2.86, 2.29, 23.446], [2.775, 7.77, 19.428], [8.061, 4.028, 21.469], [7.586, 4.094, 19.296], [0.427, 5.791, 23.482], [9.308, 0.204, 17.634], [2.868, 9.29, 23.429], [4.182, 2.264, 19.839], [0.09, 0.542, 21.674], [2.809, 0.551, 21.478], [2.455, 7.364, 16.245], [6.48, 7.74, 17.458], [1.565, 4.035, 23.064], [8.11, 2.289, 23.437], [3.408, 5.66, 16.601], [0.101, 7.538, 21.664], [4.826, 7.752, 15.278], [8.074, 7.54, 21.464], [8.151, 0.571, 19.385], [10.214, 5.707, 17.995], [3.825, 7.875, 17.754], [0.426, 9.285, 23.48], [0.997, 9.018, 16.269], [6.98, 2.07, 18.701], [7.731, 3.636, 15.493], [3.777, 3.802, 15.053], [1.324, 3.494, 15.354], [9.498, 4.473, 14.494], [4.845, 8.862, 11.771], [5.2, 9.349, 18.344], [1.458, 2.841, 17.149], [8.657, 4.388, 17.599], [8.853, 1.645, 15.474], [0.271, 3.154, 19.572], [9.179, 7.532, 17.825], [0.626, 6.027, 15.972], [1.091, 2.154, 13.76], [6.876, 0.085, 16.592], [0.155, 8.811, 14.022], [3.439, 7.322, 12.462]]}, "run_times": ["melt and quench of 2 cells with the learned potential PET-MAD, 64 runs (160 atoms): 3,018 to 5,734 s each on 4 vCPUs (AMD EPYC, Intel Xeon).", "r²SCAN relaxation, 128 runs (160 atoms): 147 to 932 s each on 16 vCPUs (AMD EPYC, Intel Xeon).", "HSE06 single point, 4 runs (160 atoms): 391 to 880 s each on 16 vCPUs (AMD EPYC, Intel Xeon)."]}